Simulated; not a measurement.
{"conductor": "Au (fcc)", "space_group": "Fm-3m (225)", "shape": "a free-standing wire along [100]", "atoms_in_the_bare_cut's_repeat": "Au6", "nominal_diameter_nm_at_r²SCAN's_lattice": 0.57, "series": ["The wires of Au (fcc) along [100]"], "about": "The ballistic conductance counts the channels that are open along the current, with the atoms at rest. It's the most that this perfect periodic structure could pass, with ideal contacts, and isn't a resistivity: a real line conducts far less once it's longer than a mean free path, and roughness can scatter its surface's states most.", "method": "Plane-wave PAW DFT in VASP, in r²SCAN, PBEsol, RPBE and PBEsol+SOC, at 450 eV, with the datasets Au, about 11 Å of vacuum and no dipole correction. The structure is r²SCAN's, and in PBEsol and RPBE it's scaled evenly to that method's own bulk volume, without being relaxed again. PBEsol+SOC adds spin–orbit coupling to PBEsol's converged potential, without further self-consistency. The self-consistent run, which gives the work function, has a Gaussian smearing of 0.06 eV, and k-points that span 60 Å or more. In its fixed potential we took the bands and their slopes at 61 k-points in r²SCAN, on a mesh that is 10 times as fine near the Fermi level. Our own script then continued each level linearly across its cell of that mesh, found the chemical potential at 300 K, and averaged the number of open channels over the electrons' energies. The bulk's values are calculated likewise, along the same direction. The nominal diameter and cross-section are those of a cylinder that holds the conductor's atoms at the bulk's mean volume for an atom. The excess energy is at 0 K, over as much of the bulk crystal as its atoms make. 1 fΩ m² is 10⁻¹⁵ Ω m², and one quantum is 77.5 µS.", "structure_found_by": "Of the round cuts of about this diameter through the crystal, we took the one that breaks the fewest bonds for its girth, by a count of bonds and not by DFT. It keeps r²SCAN's bulk lattice along its axis, in the shortest repeat. PBEsol relaxed all its atoms, both as cut and from a shaken start with no symmetry. The shaken one ended no lower, to within 4 meV, so r²SCAN then relaxed the other. Longer repeats and other packings weren't searched, so it needn't be the lowest form, and a real wire might reconstruct or break up. r²SCAN's relaxation has 0.1 eV of smearing, and k-points that span 40 Å or more. With those it also tried a start with parallel moments and one with mixed signs. No moment of 0.1 μB stayed that lowers the cell by 3 meV, so the final runs start with no spin. r²SCAN was also searched again with its final run's settings, from parallel and mixed moments, and the lowest settled state is taken if it's over 3 meV lower, in that method alone and with no further relaxation.", "tests": "Our sums gave free electrons' exact conductance within 1% in one, two and three dimensions, but they can miscount at a node or a small gap, usually upwards, unless the mesh there is very fine. Several metals' bulk conductances are within about 1% of those that a second code, our DFT code, gave by another method, and CoSi's and CuAl2's within 3%. A finer mesh moved most tested bulks' by at most about 1%. In six wires, of Cu, Ru, Mo, NiAl, CoSi and NbAs, a cutoff of 600 eV, 5 Å more vacuum or denser k-points in the self-consistent run moved r²SCAN's conductance by at most 1.3%, its excess energy by 0.2% and its work function by 0.09 eV (2%). Two other settings matter more. ", "lab_check": "The conductance hasn't been checked against measurements. The work functions missed our check, on 24 clean faces of ten elements, in films of 1.5 nm or more, against Derry, Kern and Worth's recommended values (as arXiv:1902.07811 quotes them). On average r²SCAN's were 0.28 eV (5.9%) off, PBEsol's 0.20 eV (4.2%) and RPBE's 0.41 eV (8.7%), mostly too low, where our mark was 5%. Their changes between faces were 38 to 43% off, against a mark of 35%, though about 89% had the right sign.", "doubts": ["Some of these results are doubtful; see the notes after them."], "results": {"r²SCAN": {"ballistic_conductance_along": {"[100]": {"in_quanta_of_2e2_over_h": 3.0, "per_area_of_the_cross_section_per_fOhm_m2": 0.91, "the_bulk's_per_fOhm_m2": 0.867, "over_the_bulk's": 1.05, "quanta_with_the_chemical_potential_shifted_by_eV": {"-0.2": 3.0, "-0.1": 3.0, "+0.1": 3.0, "+0.2": 3.0}, "conductivity_over_the_bulk's_if_all_states_had_one_lifetime": 1.08}}, "density_of_states_at_the_chemical_potential_per_eV_and_atom_of_the_conductor": 0.203, "the_bulk's_density_of_states": 0.27, "work_function_eV": 5.37, "excess_energy_eV_per_atom": 0.911, "excess_energy_per_nominal_surface_J_m2": 1.18}, "PBEsol": {"lengths_scaled_by": 0.9891, "ballistic_conductance_along": {"[100]": {"in_quanta_of_2e2_over_h": 3.01, "per_area_of_the_cross_section_per_fOhm_m2": 0.932, "the_bulk's_per_fOhm_m2": 0.883, "over_the_bulk's": 1.06, "quanta_with_the_chemical_potential_shifted_by_eV": {"-0.2": 3.99, "-0.1": 3.26, "+0.1": 3.0, "+0.2": 3.0}, "conductivity_over_the_bulk's_if_all_states_had_one_lifetime": 1.07}}, "density_of_states_at_the_chemical_potential_per_eV_and_atom_of_the_conductor": 0.22, "the_bulk's_density_of_states": 0.284, "work_function_eV": 5.45, "excess_energy_eV_per_atom": 1.02, "excess_energy_per_nominal_surface_J_m2": 1.35}, "RPBE": {"lengths_scaled_by": 1.0173, "ballistic_conductance_along": {"[100]": {"in_quanta_of_2e2_over_h": 3.0, "per_area_of_the_cross_section_per_fOhm_m2": 0.879, "the_bulk's_per_fOhm_m2": 0.839, "over_the_bulk's": 1.05, "quanta_with_the_chemical_potential_shifted_by_eV": {"-0.2": 3.0, "-0.1": 3.0, "+0.1": 3.0, "+0.2": 3.0}, "conductivity_over_the_bulk's_if_all_states_had_one_lifetime": 1.07}}, "density_of_states_at_the_chemical_potential_per_eV_and_atom_of_the_conductor": 0.223, "the_bulk's_density_of_states": 0.295, "work_function_eV": 5.2, "excess_energy_eV_per_atom": 0.586, "excess_energy_per_nominal_surface_J_m2": 0.74}, "PBEsol+SOC": {"lengths_scaled_by": 0.9891, "ballistic_conductance_along": {"[100]": {"in_quanta_of_2e2_over_h": 3.01, "per_area_of_the_cross_section_per_fOhm_m2": 0.933, "the_bulk's_per_fOhm_m2": 0.883, "over_the_bulk's": 1.06, "quanta_with_the_chemical_potential_shifted_by_eV": {"-0.2": 3.93, "-0.1": 3.3, "+0.1": 3.0, "+0.2": 3.0}, "conductivity_over_the_bulk's_if_all_states_had_one_lifetime": 1.04}}, "density_of_states_at_the_chemical_potential_per_eV_and_atom_of_the_conductor": 0.246, "the_bulk's_density_of_states": 0.3}}, "agreement_on_the_conductance_per_area": {"[100]": {"range_across_methods_as_percent_of_their_mean": 6, "it_is": "above the bulk's in every method"}}, "inside_the_wire": {"about": "In r²SCAN. The shares of the conductance along [100] weigh each state by its projections on the atoms' spheres, which favour d orbitals.", "a_bond_joins_atoms_of_the_ideal_cut_within_A": 3.5, "percent_of_the_bulk's_bonds_lost": 50, "mean_change_in_a_bond's_length_percent": 0.2, "widest_distance_across_between_nuclei_A": 3.5, "percent_of_atoms_that_lost_a_bond": 100, "percent_of_the_conductance_on_those": 100}, "structure_in_r²SCAN": {"repeat_A": [[4.1272, 0.0, 0.0]], "currents'_directions": {"[100]": [1.0, 0.0, 0.0]}, "atoms_A": [["Au", 0.001, 2.672, 5.528], ["Au", 2.062, 5.128, 7.982], ["Au", 2.064, 4.355, 5.06], ["Au", 2.064, 2.207, 7.211], ["Au", -0.001, 3.445, 8.45], ["Au", -0.001, 5.593, 6.299]]}, "notes_on_the_results": {"doubts": ["An atom moved by 0.7 Å from the ideal cut, so this has partly rebuilt itself, and may no longer have the named faces or the crystal's packing.", "In r²SCAN, PBEsol and RPBE the chemical potential is over 0.05 eV from the self-consistent run's Fermi level, so that run's k-points or smearing may be too coarse, and the work function may be as far off."]}, "run_times": ["r²SCAN relaxation of a bulk crystal, in VASP, 2 runs (1 atoms): 11 to 29 s each on 16 vCPUs (AMD EPYC, Intel Xeon).", "r²SCAN bands of a bulk crystal, in VASP (1 atoms): 140 s on 16 vCPUs (AMD EPYC).", "PBEsol relaxation of a bulk crystal, in VASP, 2 runs (1 atoms): 5 to 12 s each on 16 vCPUs (AMD EPYC).", "PBEsol bands of a bulk crystal, in VASP (1 atoms): 50 s on 16 vCPUs (AMD EPYC).", "RPBE relaxation of a bulk crystal, in VASP, 2 runs (1 atoms): 8 to 11 s each on 16 vCPUs (AMD EPYC).", "RPBE bands of a bulk crystal, in VASP (1 atoms): 76 s on 16 vCPUs (Intel Xeon).", "PBEsol bands with spin–orbit coupling of a bulk crystal, in VASP (1 atoms): 169 s on 16 vCPUs (Intel Xeon).", "PBEsol relaxation of a wire, in VASP, 2 runs (6 atoms): 93 to 141 s each on 16 vCPUs (AMD EPYC).", "r²SCAN relaxation of a wire, in VASP (6 atoms): 223 s on 16 vCPUs (AMD EPYC).", "r²SCAN single point of a wire, in VASP, 4 runs (6 atoms): 102 to 167 s each on 16 vCPUs (AMD EPYC, Intel Xeon).", "r²SCAN bands of a wire, in VASP (6 atoms): 374 s on 16 vCPUs (AMD EPYC).", "r²SCAN single point of a bulk crystal, in VASP (1 atoms): 58 s on 16 vCPUs (AMD EPYC).", "PBEsol bands of a wire, in VASP (6 atoms): 260 s on 16 vCPUs (Intel Xeon).", "PBEsol single point of a bulk crystal, in VASP (1 atoms): 14 s on 16 vCPUs (AMD EPYC).", "RPBE bands of a wire, in VASP (6 atoms): 166 s on 16 vCPUs (AMD EPYC).", "RPBE single point of a bulk crystal, in VASP (1 atoms): 17 s on 16 vCPUs (Intel Xeon).", "PBEsol bands with spin–orbit coupling of a wire, in VASP (6 atoms): 644 s on 16 vCPUs (Intel Xeon)."]}